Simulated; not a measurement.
{"formula": "La2NiGa12", "space_group": "P4/nbm", "property": "surface energy and work function", "of": {"face": "(0 0 1)", "termination": "2 Ga, with Ga at 1.36 Å beneath it as cut"}, "method": {"name": "r²SCAN on a slab", "program": "dft", "known_error": "In our r²SCAN tests, work functions were 0.2 eV too low on average and up to 0.7 (37 faces of 16 crystals), and five elements' mean surface energies within 21% of measurement; compounds' are untested."}, "notes": ["The surface stress is rough: in our test on one face of a metal, it went from 0.8 to 1.9 N/m with the mesh and the thickness.", "The cut breaks 32.6 Ga–Ga (2.49 to 3.17 Å) bonds per nm², for the two new faces together.", "The slab is bare and stoichiometric. A learned potential (PET-OMat) chose its cut and starting positions, from which r²SCAN relaxed it. A reconstruction may have been missed, and no other thickness was tried."], "caution": "Some of these results are doubtful; see the notes after them.", "values": {"surface_energy_J_per_m2": 0.98, "work_function_eV": 4.57, "tensile_surface_stress_averaged_over_directions_N_per_m": 0.1, "outer_atoms_move_out_from_slab_middle_A": {"Ga": {"least": -0.08, "greatest": 0.72}}}, "structure": {"origin_choice": 2, "cell": {"a": 6.066, "c": 15.443}, "sites": [["La", "4h", 0.75, 0.25, 0.2427], ["Ni", "2c", 0.75, 0.25, 0], ["Ga", "4g", 0.25, 0.25, 0.1795], ["Ga", "4g", 0.25, 0.25, 0.3394], ["Ga", "8m", 0.0003, 0.9997, 0.0823], ["Ga", "8m", 0.0643, 0.9357, 0.5724]], "relaxed_in": "r²SCAN", "starting_structure": "a measured one from the Crystallography Open Database", "slab": {"atoms": 30, "thickness_A": 15.4, "surface_cell": {"a": 6.07, "b": 6.07, "gamma": 90.0}}}, "ground_state": {"method": "r²SCAN", "program": "dft", "energy_above_hull_meV_per_atom": 2, "magnetic_order": "none"}, "notes_on_the_results": {"notes": ["Relaxing forms new Ga–Ga bonds of 2.45 Å in place of severed ones.", "It moves Ga atoms by up to 2.3 Å, so the values are of a face that has rearranged, and may no longer end as it was cut."]}, "run_times": {"this_property": ["The learned potential PET-OMat, first guess at the structure, which DFT may not use (30 atoms): 12 s on 4 vCPUs (Intel Xeon).", "The learned potential PET-OMat, screening and relaxations of candidate slabs, 5 runs: from 90 s (at most 112 atoms, 1 face) to 5.1 min (at most 153 atoms, 5 faces) on 16 vCPUs, summing to 14 min.", "r²SCAN relaxation in a fixed cell, 6 runs (cell with vacuum): from 74 s (30 atoms, 36 k-points, 12 steps) to 13 min (90 atoms, 12 k-points, 16 steps) on 16 vCPUs (AMD EPYC), summing to 28 min.", "r²SCAN single point, 9 runs: from 23 s (30 atoms, 405 k-points) to 3.6 min (90 atoms, 27 k-points, cell with vacuum) on 16 vCPUs (AMD EPYC), summing to 16 min.", "Together these used 16 vCPU-hours.", "These runs were for 6 cuts of its faces together."]}}